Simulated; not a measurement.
{"formula": "Rb4Pu3SbTe8", "space_group": "R-3m", "property": "electric field gradients and quadrupole couplings", "method": {"name": "r²SCAN+rVV10", "program": "dft", "known_error": "In our tests on 74 crystals, none a known magnet or with a U, 83 quadrupole couplings lay typically 10% from the measured ones, but small ones can be far off, and in four salts with nearly degenerate d orbitals Fe's Mössbauer splittings were mostly 1.6 to 3 times too large."}, "notes": ["The gradients are for atoms at rest. Vzz is the tensor's principal value of largest size. A coupling is the size of eQVzz/h, for the isotope's tabulated quadrupole moment Q (Stone, IAEA, INDC(NDS)-0833, 2021). A site's number counts its element's sites in the structure's order.", "Spin–orbit coupling is left out, which can move the gradients at and beside Pu, Sb and Te. In our tests it moved some heavy elements' by next to nothing, and Bi's in Bi₂Se₃ by over half.", "The gradients are those of the magnetic state, whose order, uneven filling of the orbitals or slight distortion can give a site a gradient or an asymmetry that the structure's symmetry forbids. Where it makes a site's atoms differ, the largest is given. An NQR line leaves out the hyperfine field of that order, which would split it.", "The remaining notes are on the crystal's structure and ground state.", "A partly filled 5f shell has several states in r²SCAN, and a calculation can end in one that is up to 0.1 eV per atom above the lowest, with another gap and another ranking of the magnetic orders.", "With moments on an open 5f shell, the gap in r²SCAN+rVV10 was typically one to two thirds of HSE06's in our tests, both without spin–orbit coupling, which may narrow them.", "With spin–orbit coupling a gap in r²SCAN+rVV10 is usually too narrow, so it needn't be nearer the real one than the gap without.", "r²SCAN+rVV10 can choose the wrong magnetic order, or give one to a crystal that really has none."], "caution": "The crystal's structure or ground state is in some doubt; see the notes after the results.", "values": {"sites": {"Rb1": {"Vzz_1e21_V_per_m2": -2.7, "asymmetry": 0.0, "isotope": "87Rb", "quadrupole_coupling_size_MHz": 8.71, "highest_NQR_line_MHz": 4.35}, "Rb2": {"Vzz_1e21_V_per_m2": -3.25, "asymmetry": 0.16, "isotope": "87Rb", "quadrupole_coupling_size_MHz": 10.5, "highest_NQR_line_MHz": 5.27}, "Pu": {"Vzz_1e21_V_per_m2": null}, "Sb": {"Vzz_1e21_V_per_m2": -4.14, "asymmetry": 0.0, "Vzz_axis": "along c", "isotope": "121Sb", "quadrupole_coupling_size_MHz": 54.3, "highest_NQR_line_MHz": 16.3}, "Te1": {"Vzz_1e21_V_per_m2": 1.25, "asymmetry": 0.0}, "Te2": {"Vzz_1e21_V_per_m2": 24.7, "asymmetry": 0.03}}}, "structure": {"cell": {"a": 9.18, "c": 25.116}, "sites": [["Rb", "3a", 0, 0, 0], ["Rb", "9e", 0.5, 0, 0], ["Pu", "9d", 0.5, 0, 0.5], ["Sb", "3b", 0, 0, 0.5], ["Te", "6c", 0, 0, 0.2351], ["Te", "18h", 0.1643, 0.8357, 0.5671]], "relaxed_in": "r²SCAN+rVV10", "starting_structure": "a calculated one from the Alexandria database"}, "ground_state": {"method": "r²SCAN+rVV10", "program": "dft", "energy_above_hull_meV_per_atom": 0, "magnetic_order": "ferromagnetic", "kind_of_order_is_decided_in_this_method": false}, "notes_on_the_results": {"notes": ["In 10²¹ V/m², Vzz comes out as +5.57 (asymmetry 0.11) at Pu. That isn't given as a value, since the f shell may be partly filled, and this calculation can't be relied on for which of its orbitals are filled.", "By Löwdin's projections, Sb's p orbital along the axis of Vzz holds 0.89 electrons, and the two across it 0.82 each on average. These counts move charge from anions to cations, so they compare only between sites with like neighbours, and to about 0.03 electron. In our tests an imbalance of under 0.2 electron followed the gradient poorly.", "The remaining notes are on the crystal's structure and ground state.", "The ground state's moments on plutonium are the spins alone, without the orbital moments that spin–orbit coupling brings. The real moments on plutonium, and their order, may be quite different, or they may vanish.", "The magnetic order is undecided, since the lowest states are too close to rank with confidence."]}, "run_times": {"this_property": ["r²SCAN+rVV10 single point with electric field gradients (16 atoms, 4×4×4 k-mesh, spin-polarised): 65 s on 16 vCPUs (Intel Xeon).", "r²SCAN+rVV10 single point (16 atoms, 4×4×4 k-mesh, spin-polarised): 71 s on 16 vCPUs (Intel Xeon).", "Together these used 36 vCPU-minutes."]}}